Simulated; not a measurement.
{"formula": "C14H14ClNO4", "space_group": "Cc", "property": "relaxed structure and formation energy", "method": {"name": "r²SCAN+rVV10", "program": "dft", "known_error": "On molecular and organic crystals with hydrogen in our tests, none with a Hubbard U, it put 14 formation energies 0.1 eV per atom below their measured enthalpies, and made volumes 5% too small, on average. Its competing phases and elements may have used any of our builds. Put on one zero, their energies agreed within 0.13 meV per atom in nine of ten, but about one magnetic run in fifty ended in another state."}, "notes": ["The hull is built from a list of measured and predicted phases of these elements, in the same method. Most of those were relaxed by a learned potential and then loosely by DFT, which in a few left the potential's cell as it was.", "The formation energy leaves out zero-point energy, which matters with so much hydrogen, and in our tests those of compounds rich in N–H bonds lay 0.06 to 0.19 eV per atom below their measured enthalpies.", "The cohesive energy is relative to free atoms, and not to free molecules.", "An organic compound can lie far above the hull and still keep, since its bonds change only over high barriers.", "The groups are judged by their atoms' distances, and leave out bonds to metals.", "A label such as C1 counts that element's sites, in the structure's order.", "The formation energy is relative to graphite, H₂ molecules, O₂ molecules, N₂ molecules and Cl₂ molecules.", "Our list of phases has no other structure of this formula, so none was compared.", "In a crystal of molecules, the gap in r²SCAN+rVV10 was typically 35 to 45% narrower than by G₀W₀ in our tests."], "caution": "Some of these results are doubtful; see the notes after them.", "structure": {"cell": {"a": 4.589, "b": 23.573, "c": 12.387, "beta": 91.56}, "sites": [["C", "4a", 0, 0.0157, 0], ["C", "4a", -0.0068, 0.222, 0.4667], ["C", "4a", 0.0556, 0.016, 0.8894], ["C", "4a", 0.0806, 0.2253, 0.5749], ["C", "4a", 0.1128, 0.3917, 0.1959], ["C", "4a", 0.1323, 0.0743, 0.2935], ["C", "4a", 0.163, 0.3535, 0.0083], ["C", "4a", 0.2714, 0.0198, 0.3333], ["C", "4a", 0.27, 0.1528, 0.1873], ["C", "4a", 0.2563, 0.4422, 0.517], ["C", "4a", 0.2452, 0.3513, 0.1173], ["C", "4a", 0.2817, 0.3169, 0.9336], ["C", "4a", 0.3613, 0.4453, 0.3411], ["C", "4a", 0.451, 0.3104, 0.1487], ["H", "4a", 0.024, 0.369, 0.2641], ["H", "4a", -0.0004, 0.3845, -0.0169], ["H", "4a", 0.0494, 0.0996, 0.3598], ["H", "4a", 0.0611, 0.4624, 0.5482], ["H", "4a", 0.0924, 0.2498, 0.4085], ["H", "4a", 0.2487, 0.2547, 0.602], ["H", "4a", 0.2144, 0.3193, 0.8493], ["H", "4a", 0.3612, -0.0024, 0.2643], ["H", "4a", 0.3221, 0.4068, 0.5692], ["H", "4a", 0.459, 0.1742, 0.1533], ["H", "4a", 0.4523, 0.0299, 0.3894], ["H", "4a", 0.4447, 0.4548, 0.1822], ["H", "4a", 0.4537, 0.4336, 0.7356], ["H", "4a", 0.4349, 0.0854, 0.6546], ["O", "4a", 0.0205, 0.1688, 0.1764], ["O", "4a", 0.1214, 0.0124, 0.5746], ["O", "4a", 0.1861, 0.4198, 0.4109], ["O", "4a", 0.3576, 0.1069, 0.2412], ["N", "4a", 0.3283, 0.4322, 0.2378], ["Cl", "4a", 0.0466, 0.1976, 0.7851]], "relaxed_in": "r²SCAN+rVV10", "before_relaxation": {"source": "a measured one from the Crystallography Open Database", "space_group": "Cc", "cell": {"a": 4.67, "b": 24.712, "c": 12.388, "beta": 91.02}, "sites": [["C", "4a", 0, 0.0055, 0], ["C", "4a", 0.022, 0.2232, 0.5083], ["C", "4a", 0.0497, 0.0087, 0.8901], ["C", "4a", 0.0917, 0.2233, 0.6162], ["C", "4a", 0.1312, 0.3932, 0.2137], ["C", "4a", 0.1341, 0.0784, 0.2983], ["C", "4a", 0.2034, 0.3502, 0.0335], ["C", "4a", 0.2575, 0.025, 0.3297], ["C", "4a", 0.2652, 0.1492, 0.1829], ["C", "4a", 0.267, 0.4545, 0.5237], ["C", "4a", 0.271, 0.3515, 0.1437], ["C", "4a", 0.332, 0.3118, 0.968], ["C", "4a", 0.3663, 0.4524, 0.3484], ["C", "4a", 0.464, 0.3141, 0.1838], ["H", "4a", 0.0535, 0.3756, 0.2767], ["H", "4a", 0.0733, 0.3748, 0.0041], ["H", "4a", 0.081, 0.0985, 0.3621], ["H", "4a", 0.102, 0.4727, 0.5534], ["H", "4a", 0.1094, 0.2479, 0.4627], ["H", "4a", 0.2231, 0.2482, 0.644], ["H", "4a", 0.2834, 0.3105, 0.8948], ["H", "4a", 0.3142, 0.0058, 0.2652], ["H", "4a", 0.3346, 0.4275, 0.575], ["H", "4a", 0.4036, 0.1677, 0.1443], ["H", "4a", 0.4276, 0.0308, 0.3743], ["H", "4a", 0.435, 0.4489, 0.194], ["H", "4a", 0.4643, 0.4267, 0.7532], ["H", "4a", 0.4736, 0.0902, 0.6739], ["O", "4a", 0.028, 0.1656, 0.1762], ["O", "4a", 0.1198, 0.0226, 0.5712], ["O", "4a", 0.1941, 0.4298, 0.4222], ["O", "4a", 0.3507, 0.1075, 0.2396], ["N", "4a", 0.3345, 0.4352, 0.2485], ["Cl", "4a", 0.0406, 0.187, 0.822]]}}, "values": {"formation_energy_eV_per_atom": -0.266, "energy_above_hull_meV_per_atom": 254, "cohesive_energy_eV_per_atom": 4.92, "band_gap_eV": 3.53, "gap_is_direct": false, "least_direct_gap_eV": 3.76, "density_g_per_cm3": 1.47, "volume_Å3_per_atom": 9.85, "magnetic_order": "none", "covalent_groups_of_non_metals_per_formula_unit": {"C14H14ClNO4": 1}, "dimensions_of_bonding": 0, "is_polar": true, "nearest_neighbours_Å": {"H–N": 1.03, "C–H": 1.08, "C–O": 1.21, "C–N": 1.32, "C–C": 1.39, "C–Cl": 1.74}, "neighbours": {"C1": "1 O at 1.25 Å and 2 C at 1.40 and 1.52 Å", "C2, C4, C7 and C12": "1 H at 1.08 to 1.09 Å and 2 C at 1.39 Å (C–C–C 119 to 121°)", "C3 and C11": "3 C at 1.39 to 1.50 Å", "C5": "2 H at 1.09 Å (108° apart), 1 N at 1.46 Å and 1 C at 1.50 Å (N–C–C 111°)", "C6 and C10": "2 H at 1.09 Å (108 to 110° apart), 1 O at 1.44 to 1.45 Å and 1 C at 1.51 to 1.52 Å (O–C–C 105 to 107°)", "C8": "2 H at 1.09 Å (108° apart) and 2 C at 1.49 and 1.51 Å (C–C–C 111°)", "C9": "1 H at 1.10 Å and 2 O at 1.21 and 1.33 Å (O–C–O 126°)", "C13": "1 N at 1.32 Å, 1 O at 1.34 Å and 1 C at 1.40 Å", "C14": "2 C at 1.39 and 1.40 Å (122° apart) and 1 Cl at 1.74 Å", "H1, H2, H3, H4, H5, H6, H7, H8, H9, H10, H11, H13 and H14": "1 C at 1.08 to 1.10 Å", "H12": "1 N at 1.03 Å, facing 1 O at 1.76 Å (N–H···O 172°)", "O1 and O2": "1 C at 1.21 to 1.25 Å", "O3 and O4": "2 C at 1.33 to 1.45 Å (107 to 116° apart)", "N": "1 H at 1.03 Å and 2 C at 1.32 and 1.46 Å (C–N–C 124°)", "Cl": "1 C at 1.74 Å"}, "lowest_mixture_of_other_formulas": [{"formula": "C", "share_of_atoms": 0.397}, {"formula": "H2O", "space_group": "R-3", "share_of_atoms": 0.353, "formation_energy_eV_per_atom": -1.067, "structure_is_from": "the Materials Project"}, {"formula": "NH4Cl", "space_group": "P-43m", "share_of_atoms": 0.176, "formation_energy_eV_per_atom": -0.706, "structure_is_from": "the Materials Project"}, {"formula": "CH4", "space_group": "I-43m", "share_of_atoms": 0.073, "formation_energy_eV_per_atom": -0.258, "structure_is_from": "the Materials Project"}], "energy_above_that_mixture_meV_per_atom": 254}, "measured": ["Measured at an unlisted temperature: a = 4.670 Å, b = 24.712 Å, c = 12.388 Å and β = 91.02° (Chem.Commun., 2011; COD 7107058). The relaxed volume is 6.3% smaller. In the measured cell, the relaxed fractional coordinates put the farthest atom 0.52 Å from its measured place."], "notes_on_the_results": {"notes": ["DFT reaches this structure both by itself and after a learned potential has taken the relaxation's first steps. No distortion of lower symmetry was looked for, except any that an order of spins or orbitals brings, so the crystal may be unstable against one.", "The crystal's relaxation moved far from the starting structure.", "Its volume ends 6% smaller than in the measured structure from which it began. The calculation leaves out thermal and zero-point expansion.", "The strongest bonds, judged by their lengths, form separate C₁₄H₁₄O₄NCl groups, and the shortest contact between those is H–O at 1.76 Å. Between atoms other than H it is O–N at 2.78 Å.", "No moments survive from a start with parallel spins.", "The band gap is indirect, from the zone-boundary point k = (0.5, 0.5, 0) to the zone-boundary point k = (0, 1, 0). The least direct gap lies at the zone-boundary point k = (0.5, 0.5, 0). Here k is in the reciprocal axes of the conventional cell."]}, "run_times": {"relaxation_and_ground_state": ["The learned potential PET-MAD, first guess at the structure, which DFT may not use (68 atoms): 29 s on 4 vCPUs (Intel Xeon).", "r²SCAN+rVV10 single point, 2 runs (68 atoms, 20 k-points, spin-polarised): 25 to 31 s each on 16 vCPUs (Intel Xeon).", "r²SCAN+rVV10 relaxation, 3 runs (68 atoms): from 49 s (10 k-points, 14 steps) to 75 s (20 k-points, 13 steps) on 16 vCPUs (Intel Xeon), summing to 3.0 min.", "r²SCAN+rVV10 single point with band energies, 2 runs (68 atoms, 20 k-points): 13 s (bands at 18 k-points) and 42 s (bands at 35 k-points) on 16 vCPUs.", "Together these used 80 vCPU-minutes."]}}